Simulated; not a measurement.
{"material": "amorphous SiO₂/largely crystalline HfO₂ with an oxide layer of 50% Hg and 50% La", "family": "dipole layers between amorphous silica and largely crystalline hafnia", "design": {"dopant": "La", "codopant": "Hg", "share": 50}, "added_cations_1e14_per_cm2": {"Hg": 3.63, "La": 3.63}, "method": "Learned potentials made this structure. NEP89 quenched the two films, and PET-MAD relaxed them, and then, with every mass set to 25 u, melted the middle of the stack at 5000 K, held it at 3200 K for 4.5 ps, cooled it to 1400 K in 9 ps and then to 100 K, and relaxed it. r²SCAN at 500 eV (PAW, Γ point, dipole correction) then relaxed it for up to 12 steps, towards 0.12 eV/Å. Atoms tagged 0 stayed where the potentials put them, and those tagged 2 moved as one body. The undoped stacks' and crystalline oxides' values were calculated beforehand in the DFT code, with the same PAW files. A threshold shift is the vacuum step of a blank, which is the same stack with a layer of HfO₂, less this stack's.", "check_against_measurements": "This method missed its check: for six elements, differences between mean shifts were 0.32 V off, where 0.25 was allowed and predicting no change gives 0.44. That supports a large change's direction, and not its size. The other quantities are unchecked. No measured shift was compared for Hg.", "limits": "There is no silicon channel, gate metal or fixed charge, and the layer was put at the interface by hand. The potentials have no explicit long-range electrostatics. PET-MAD's energies favour large dipoles more than r²SCAN's do, so it probably exaggerates differences between layers. The slab's free faces can set its gap. The melt's height is fixed by an assumed volume for each oxide, which the added thickness mostly repeats.", "note": "This is one small glass. Its step scatters from glass to glass by 0.6 to 1.2 V, depending on the layer, so only the mean of many is a prediction. A state's shares are as the DFT code divides it among the atoms, and another division would give other shares.", "zero_of_the_shifts": "The blank only adds HfO₂ to HfO₂, which should shift nothing, yet its vacuum step lies 0.26 ± 0.05 V from that of the stack with no layer, for an unknown cause. So the zero of these shifts is unsure by about that much, and those from the blank were mostly more negative than the measured ones.", "left_out_of_the_mean_because": "the gap was under 0.2 eV", "r2SCAN": {"vacuum_step_hafnia_less_silica_eV": -0.684, "slab_gap_eV": 0.153, "highest_filled_state_shares": {"O": 0.76, "Si": 0.01, "Hf": 0.02, "La": 0.02, "Hg": 0.2}, "lowest_empty_state_shares": {"O": 0.61, "Si": 0.01, "Hf": 0.01, "La": 0.02, "Hg": 0.35}, "threshold_shift_V": -0.731, "largest_force_left_eV_per_angstrom": 0.085, "dopants": {"Hg": {"effective_coordination_number": 2.42, "oxygen_bond_angstrom": 2.149, "share_of_its_oxygens_on_Si": 0.45, "share_of_its_oxygens_on_Hf": 0.45}, "La": {"effective_coordination_number": 5.05, "oxygen_bond_angstrom": 2.386, "share_of_its_oxygens_on_Si": 0.18, "share_of_its_oxygens_on_Hf": 0.76}}, "Si_O_Si_bridges": 45, "oxygens_on_one_Si": 6, "O_O_bonds": 0}, "structure_from_the_learned_potentials": {"cell_angstrom": [10.5, 10.5, 29.0], "elements": "O O O O O Si Si O Si Si Si O Si Si O O O Si O Si Si O O Si Si Si O O O O O Si O O O O O O O O Si O O O Si O O O O O O O O Si O O O Si Si O Si Si Si O Si O Si O O O O O Hf O O O Hf O Hf O O O O O O O Hf O O O Hf Hf O O O O Hf O O O O O O Hf Hf O Hf O Hf O O Hf O O Hf Hf O O Hf O Hf O Hf O Hf O Hf O O Hf O Hf O O Hf O O O O O O O Hf Hf La O O O Hg Hg La O O La Hg O O O Hg O O La", "tags": "101011000000111100101101001100010011001110100001010111001011010010110110211222221212112212212221212111111112222111222112211211122212121221211211111111111111111111", "positions_angstrom": [[9.894, 7.525, 10.522], [6.463, 9.793, 5.108], [8.645, 5.977, 12.28], [7.145, 3.904, 5.489], [6.104, 5.443, 12.327], [9.275, 0.821, 8.852], [5.062, 9.721, 5.946], [4.737, 3.018, 6.032], [2.286, 0.317, 6.026], [1.471, 7.931, 7.295], [6.609, 5.971, 8.381], [3.157, 4.156, 7.762], [2.27, 5.661, 11.584], [9.794, 6.037, 11.147], [1.235, 8.217, 8.868], [2.988, 4.487, 12.391], [5.326, 6.929, 8.007], [5.747, 4.28, 6.224], [2.848, 7.136, 11.908], [3.699, 2.698, 7.222], [0.323, 8.826, 10.087], [4.807, 4.058, 10.221], [3.79, 0.089, 5.39], [6.161, 4.511, 10.987], [8.681, 3.822, 6.057], [6.807, 9.943, 8.375], [9.75, 9.966, 9.56], [4.696, 9.001, 11.683], [4.597, 8.189, 5.836], [6.177, 4.528, 7.775], [0.676, 4.201, 8.401], [4.139, 2.607, 9.929], [8.748, 3.639, 7.677], [8.982, 10.395, 5.169], [0.666, 5.653, 11.893], [6.827, 5.613, 9.947], [1.889, 9.407, 6.737], [8.011, 6.479, 7.661], [9.72, 2.215, 9.594], [7.63, 0.796, 8.777], [2.147, 4.236, 9.03], [4.516, 2.015, 8.441], [6.665, 4.78, 17.922], [9.978, 0.842, 7.385], [9.97, 1.032, 5.769], [5.452, 10.163, 7.485], [8.366, 7.775, 5.346], [2.514, 2.867, 9.908], [2.732, 6.909, 7.042], [1.184, 9.544, 11.208], [0.962, 0.732, 5.162], [6.736, 0.234, 11.642], [4.546, 1.6, 11.13], [3.727, 8.197, 12.752], [9.45, 2.54, 5.41], [2.49, 1.681, 6.899], [7.05, 8.059, 12.14], [7.912, 9.303, 5.687], [6.25, 9.206, 11.301], [6.5, 9.054, 9.693], [9.066, 6.73, 6.401], [7.229, 6.568, 12.791], [4.341, 6.862, 6.697], [4.889, 5.607, 5.792], [5.987, 1.658, 11.981], [9.337, 5.275, 5.719], [9.729, 3.726, 8.97], [6.765, 3.022, 11.403], [0.046, 7.358, 6.731], [2.366, 5.518, 9.947], [9.399, 4.844, 10.085], [7.828, 9.237, 7.321], [9.555, 9.533, 22.352], [1.58, 2.215, 19.421], [4.004, 4.528, 18.16], [0.168, 0.783, 22.072], [6.887, 7.782, 23.443], [5.736, 2.533, 23.882], [4.296, 2.531, 22.363], [2.927, 9.524, 23.825], [9.315, 9.477, 20.216], [0.483, 6.033, 23.888], [9.521, 0.785, 18.371], [5.736, 6.036, 23.882], [10.419, 1.239, 13.415], [9.317, 2.611, 20.225], [6.888, 4.284, 23.448], [2.926, 6.028, 23.836], [1.235, 4.314, 18.231], [0.169, 4.281, 22.076], [9.553, 2.533, 22.355], [2.934, 0.778, 19.757], [2.89, 0.781, 21.877], [5.416, 4.281, 22.066], [2.927, 2.523, 23.841], [0.762, 10.038, 16.672], [9.554, 6.033, 22.351], [1.283, 7.721, 18.141], [0.484, 2.53, 23.892], [1.58, 9.689, 19.671], [6.982, 2.928, 15.941], [4.043, 6.036, 20.263], [2.846, 9.311, 13.515], [10.493, 0.976, 15.355], [2.641, 7.79, 19.703], [6.808, 9.522, 20.02], [10.498, 9.388, 18.403], [5.417, 7.779, 22.057], [4.299, 6.029, 22.362], [2.893, 7.769, 21.876], [8.175, 2.537, 23.82], [7.912, 7.795, 19.764], [4.002, 7.754, 18.214], [9.302, 6.061, 20.198], [1.636, 7.778, 23.461], [1.634, 4.278, 23.468], [8.143, 4.283, 21.863], [6.53, 7.735, 18.184], [5.299, 6.113, 18.657], [8.143, 0.787, 21.863], [6.884, 0.784, 23.446], [10.218, 2.679, 16.362], [0.076, 6.077, 18.48], [8.175, 9.534, 23.813], [2.724, 4.246, 19.666], [3.988, 2.538, 20.226], [7.924, 0.793, 19.685], [2.891, 4.271, 21.884], [0.485, 9.531, 23.889], [4.3, 9.529, 22.354], [6.673, 0.571, 18.093], [1.636, 0.779, 23.464], [4.113, 9.505, 20.212], [0.172, 7.784, 22.067], [7.811, 4.336, 19.763], [5.736, 9.533, 23.875], [8.176, 6.037, 23.815], [3.865, 0.465, 18.002], [8.146, 7.781, 21.86], [6.841, 2.597, 19.634], [1.58, 6.027, 19.971], [5.414, 0.783, 22.061], [10.396, 2.679, 18.414], [5.428, 9.501, 18.438], [1.852, 0.797, 12.527], [5.683, 1.705, 13.549], [9.239, 7.778, 18.223], [5.325, 9.521, 16.302], [6.459, 8.147, 15.39], [1.713, 4.906, 15.89], [2.958, 9.676, 15.874], [2.081, 0.96, 14.918], [10.322, 5.791, 16.445], [8.341, 4.637, 16.004], [3.675, 5.404, 14.309], [6.714, 6.061, 20.145], [4.577, 7.397, 13.887], [8.783, 10.416, 15.48], [7.244, 0.895, 14.67], [9.17, 4.33, 18.285], [7.346, 6.559, 14.42], [5.523, 2.574, 17.581]]}, "structure_after_r2SCAN": {"cell_angstrom": [10.5, 10.5, 29.0], "elements": "O O O O O Si Si O Si Si Si O Si Si O O O Si O Si Si O O Si Si Si O O O O O Si O O O O O O O O Si O O O Si O O O O O O O O Si O O O Si Si O Si Si Si O Si O Si O O O O O Hf O O O Hf O Hf O O O O O O O Hf O O O Hf Hf O O O O Hf O O O O O O Hf Hf O Hf O Hf O O Hf O O Hf Hf O O Hf O Hf O Hf O Hf O Hf O O Hf O Hf O O Hf O O O O O O O Hf Hf La O O O Hg Hg La O O La Hg O O O Hg O O La", "tags": "101011000000111100101101001100010011001110100001010111001011010010110110211222221212112212212221212111111112222111222112211211122212121221211211111111111111111111", "positions_angstrom": [[9.904, 7.516, 10.535], [6.463, 9.793, 5.108], [8.621, 5.986, 12.281], [7.145, 3.904, 5.489], [6.074, 5.51, 12.319], [9.266, 0.812, 8.843], [5.062, 9.721, 5.946], [4.737, 3.018, 6.032], [2.286, 0.317, 6.026], [1.471, 7.931, 7.295], [6.609, 5.971, 8.381], [3.157, 4.156, 7.762], [2.22, 5.703, 11.614], [9.778, 6.03, 11.14], [1.228, 8.192, 8.864], [2.951, 4.515, 12.441], [5.326, 6.929, 8.007], [5.747, 4.28, 6.224], [2.798, 7.162, 11.986], [3.699, 2.698, 7.222], [0.311, 8.823, 10.06], [4.796, 4.101, 10.238], [3.79, 0.089, 5.39], [6.169, 4.541, 10.977], [8.681, 3.822, 6.057], [6.807, 9.943, 8.375], [9.713, 9.936, 9.532], [4.664, 8.999, 11.59], [4.597, 8.189, 5.836], [6.177, 4.528, 7.775], [0.676, 4.201, 8.401], [4.161, 2.641, 9.91], [8.748, 3.639, 7.677], [8.982, 10.395, 5.169], [0.629, 5.63, 11.933], [6.839, 5.636, 9.952], [1.889, 9.407, 6.737], [8.011, 6.479, 7.661], [9.734, 2.204, 9.587], [7.62, 0.806, 8.777], [2.143, 4.246, 9.03], [4.516, 2.015, 8.441], [7.007, 5.396, 17.564], [9.978, 0.842, 7.385], [9.97, 1.032, 5.769], [5.452, 10.163, 7.485], [8.366, 7.775, 5.346], [2.526, 2.881, 9.924], [2.732, 6.909, 7.042], [1.201, 9.572, 11.125], [0.962, 0.732, 5.162], [6.695, 0.269, 11.65], [4.552, 1.644, 11.12], [3.67, 8.327, 12.716], [9.45, 2.54, 5.41], [2.49, 1.681, 6.899], [7.055, 8.118, 12.057], [7.912, 9.303, 5.687], [6.218, 9.256, 11.259], [6.491, 9.061, 9.676], [9.066, 6.73, 6.401], [7.222, 6.658, 12.722], [4.341, 6.862, 6.697], [4.889, 5.607, 5.792], [5.989, 1.712, 11.976], [9.337, 5.275, 5.719], [9.728, 3.716, 8.965], [6.782, 3.067, 11.389], [0.046, 7.358, 6.731], [2.351, 5.51, 9.991], [9.397, 4.834, 10.088], [7.828, 9.237, 7.321], [9.912, 10.191, 21.988], [1.926, 2.878, 19.105], [4.329, 5.198, 17.783], [0.525, 1.442, 21.708], [7.244, 8.441, 23.079], [6.092, 3.191, 23.518], [4.653, 3.19, 21.998], [3.284, 10.183, 23.46], [9.651, 10.128, 19.833], [0.84, 6.692, 23.524], [9.88, 1.442, 18.006], [6.093, 6.695, 23.518], [10.523, 1.557, 13.113], [9.682, 3.276, 19.855], [7.245, 4.942, 23.084], [3.283, 6.686, 23.472], [1.596, 4.944, 17.836], [0.526, 4.94, 21.711], [9.91, 3.192, 21.991], [3.266, 1.422, 19.425], [3.247, 1.44, 21.513], [5.773, 4.94, 21.702], [3.284, 3.182, 23.477], [1.036, 10.618, 16.313], [9.911, 6.692, 21.987], [1.63, 8.369, 17.785], [0.841, 3.189, 23.528], [1.929, 10.346, 19.286], [7.211, 3.472, 15.52], [4.377, 6.696, 19.877], [2.863, 9.533, 13.394], [10.756, 1.534, 15.045], [2.991, 8.439, 19.351], [7.15, 10.164, 19.661], [10.82, 10.009, 18.072], [5.774, 8.438, 21.693], [4.656, 6.688, 21.998], [3.25, 8.428, 21.512], [8.532, 3.195, 23.456], [8.261, 8.43, 19.413], [4.338, 8.42, 17.84], [9.654, 6.697, 19.815], [1.993, 8.437, 23.097], [1.991, 4.936, 23.104], [8.5, 4.941, 21.499], [6.873, 8.384, 17.825], [5.644, 6.766, 18.295], [8.5, 1.446, 21.499], [7.241, 1.442, 23.081], [10.588, 3.321, 15.973], [0.44, 6.72, 18.113], [8.532, 10.192, 23.449], [3.064, 4.901, 19.314], [4.358, 3.198, 19.801], [8.282, 1.426, 19.341], [3.248, 4.929, 21.52], [0.842, 10.189, 23.525], [4.657, 10.188, 21.99], [7.009, 1.226, 17.747], [1.993, 1.438, 23.099], [4.458, 10.16, 19.837], [0.528, 8.442, 21.703], [8.181, 5.0, 19.429], [6.093, 10.191, 23.511], [8.532, 6.695, 23.451], [4.211, 1.139, 17.647], [8.503, 8.439, 21.496], [7.216, 3.244, 19.326], [1.908, 6.662, 19.592], [5.771, 1.442, 21.696], [10.749, 3.307, 18.11], [5.775, 10.151, 18.115], [1.902, 0.982, 12.196], [5.669, 1.836, 13.53], [9.587, 8.388, 17.854], [5.661, 10.126, 15.938], [6.586, 8.553, 15.148], [1.771, 5.08, 15.421], [3.236, 10.245, 15.631], [2.291, 1.506, 14.522], [10.687, 6.384, 15.986], [8.627, 5.167, 15.716], [4.084, 5.471, 14.035], [7.052, 6.706, 19.773], [4.546, 7.603, 13.904], [9.005, 11.027, 15.365], [7.358, 1.366, 14.665], [9.534, 4.968, 17.914], [7.31, 6.801, 14.337], [5.788, 3.218, 17.442]]}, "run_times": ["melt and quench of 2 cells with the learned potential PET-MAD, 64 runs (162 atoms): 2,483 to 5,645 s each on 4 vCPUs (AMD EPYC, Intel Xeon).", "r²SCAN relaxation, 117 runs (162 atoms): 129 to 1,489 s each on 16 vCPUs (AMD EPYC, Intel Xeon).", "HSE06 single point, 3 runs (162 atoms): 426 to 849 s each on 16 vCPUs (AMD EPYC, Intel Xeon)."]}